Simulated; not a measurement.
{"formula": "AlV3O9", "space_group": "C2/c", "property": "point defect", "of": {"defect": "N on O's site", "site": ["O", "8f", 0.0734, 0.3337, 0.1939]}, "method": {"name": "r²SCAN supercell at one k-point, searched from several starting structures in PBEsol, corrected for its size, and set against HSE06's band edges", "program": "VASP 6.6.1, with our DFT code for the band edges and the permittivity, and pydefect 0.10.1 for the correction", "known_error": "Twenty-four acceptors' levels were 0.26 eV from measured ones on average, and mostly too deep; formation energies were 0.5 eV off for Schottky and Frenkel pairs, nearly all in halides, and a like calculation of neutral oxygen vacancies was 0.8 eV off."}, "notes": ["Charges from +1 to −1 were calculated, in a supercell of 78 atoms whose images lie 9.8 Å apart. There, at one mean-value k-point, away from Γ, VASP relaxed eleven defect structures with PBEsol, and then, with r²SCAN, the best at each charge that the defect held. A relaxation stops, often at its first step in the second functional, once it is predicted to gain under 4 meV more in the first or 8 meV in the second, and that gain is counted. One that runs out of steps may have up to 50 meV left. The size correction (after Kumagai and Oba) uses a static permittivity of 8.2 to 9.3 by axis. Of three sites it is on the one that is lowest at a charge of −1, by 0.55 and 0.60 eV in PBEsol. Its other charges were started only there, and on another site its levels may differ. Of the five sites that O has, only three were calculated.", "Each charge's spin was chosen at a k-point that splits degenerate levels, and in PBEsol unless another came close there, so a higher one may be the true one. Only the nearest neighbours are listed, so longer bonds may be left out.", "The remaining notes are on the crystal's structure and ground state.", "In our tests on thirteen oxides of pentavalent V, the gap in r²SCAN was from 13% narrower than the measured one to 30% wider, and more often wider."], "caution": "Some of these results are doubtful; see the notes after them.", "structure": {"cell": {"a": 13.834, "b": 6.854, "c": 9.838, "beta": 125.85}, "sites": [["Al", "4c", 0.25, 0.25, 0], ["V", "4e", 0, 0.4858, 0.25], ["V", "8f", 0.1248, 0.1031, 0.1823], ["O", "4a", 0, 0, 0], ["O", "8f", 0.0734, 0.3337, 0.1939], ["O", "8f", 0.1033, 0.3762, 0.9076], ["O", "8f", 0.1693, 0.0355, 0.8476], ["O", "8f", 0.2333, 0.1294, 0.1586]], "relaxed_in": "r²SCAN", "starting_structure": "a calculated one from the Alexandria database"}, "values": {"stable_charges": null, "transition_levels": null, "formation_energy_with_fermi_level_at_valence_band_top_eV": null, "formation_energy_with_fermi_level_in_mid_gap_eV": null}, "ground_state": {"method": "r²SCAN", "program": "our DFT code", "energy_above_hull_meV_per_atom": 7, "magnetic_order": "none"}, "notes_on_the_results": {"notes": ["The band edges are HSE06's, by our DFT code, 3.9 eV apart. Aligned by the mean electrostatic potential, HSE06's valence-band top lies 0.72 eV below r²SCAN's, and its conduction-band bottom 0.48 eV above r²SCAN's, whose gap is 2.70 eV with the supercell's settings. Unless it is said below, a deep level stays put while those edges move, so its depth changes by that edge's shift.", "The defect's levels aren't settled, since at a charge of +1 the whole cell rearranged. Started from the same rearrangement, the perfect supercell gains nothing that matters in PBEsol, so the rearrangement is the defect's own, and reaches too far for this cell.", "The study goes on without counting those runs of the defect, so none of the numbers below is settled. As the Fermi level rises through the gap, the defect's charge goes from +1 to 0, then −1. (+1/0) lies 1.10 eV above the valence-band top and 2.79 eV below the conduction-band bottom. (0/−1) lies 1.88 eV above the valence-band top and 2.01 eV below the conduction-band bottom. A missing state could only deepen the acceptor level.", "At a charge of −1, it has 2 V at 1.74 Å, where O had 2 V at 1.76 Å. At a charge of 0, with one unpaired electron and 50% of the atoms' spin on one N, it has 2 V at 1.82 Å, where O had 2 V at 1.76 Å. At a charge of +1, with two unpaired electrons and 50% of the atoms' spin on one N, it has 2 V at 1.91 Å, where O had 2 V at 1.76 Å.", "Formation energy, not settled: 4.41 eV with the Fermi level in mid-gap (3.37 eV at the valence-band top and 2.46 eV at the conduction-band bottom), under the conditions of growth that favour the defect most, with chemical potentials, counted from the elements at 0 K, of −1.03 eV for N and −1.40 eV for O, in equilibrium with N₂ gas at 1000 K and 1 bar, solid V₂O₅ from our own calculations and solid V₆O₁₃ from the Materials Project. These energies put the crystal 7 meV per atom above its competing phases of other formulas, which is within the functional's error, so it is taken as level with them, which narrows the chemical potentials' range or fixes them.", "At a charge of 0 the defect can capture an electron from the conduction-band bottom, which frees 2.01 eV. Its luminescence isn't settled, since its levels aren't, so these numbers are only for information. The atoms then move, by 1.3 amu^½ Å in mass-weighted distance, and give 0.76 eV to phonons, so the emission peaks at 1.26 eV. Of that relaxation, 0.28 eV is the correction for the cell's size, mostly for the ions' polarisation beyond it. The motion and its forces are only those within the cell. By the forces that set off that motion, the phonons' mean energy is 87 meV, and so the Huang–Rhys factor is 8.6. That makes the band 0.61 eV wide at half its height in the cold, and 0.63 eV at 300 K. The two states' parabolas cross 0.52 eV up, which is the classical barrier to capture without light. Any error in HSE06's gap passes into these energies.", "At a charge of +1 at least one starting structure didn't settle, or rearranged the whole cell, and is left out.", "These further numbers aren't settled. Another state at a charge of +1 isn't counted, since the whole cell rearranged. If it is counted, then by r²SCAN's own states, at +1, 0 and −1, (+1/0) lies 1.23 eV above the valence-band top."]}, "run_times": {"this_property": ["Our DFT code, r²SCAN single point (26 atoms, 30 k-points): 6 s on 4 vCPUs (AMD EPYC 9R45).", "Our DFT code, HSE06 single point with band energies (26 atoms, 30 k-points, bands at 2 k-points): 2.6 min on 16 vCPUs (AMD EPYC).", "Our DFT code, r²SCAN single point with band energies (26 atoms, 60 k-points, bands at 4 k-points): 9 s on 16 vCPUs (AMD EPYC).", "Our DFT code, r²SCAN DFPT Γ-point phonons, permittivity and Born charges with their ground state (26 atoms, 45 k-points, further k-points of its own for the field's response): 61 s on 16 vCPUs (AMD EPYC).", "pydefect, finite-size charge corrections, 21 runs: 2 to 4 s each on 4 vCPUs, summing to 55 s.", "Its runs, timed or not, include those on the perfect crystal, and any on an element, but not those behind its hull of competing phases."]}}